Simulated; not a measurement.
{"material": "PtIn", "space_group": "C2/m (12)", "method": "Plane-wave PAW DFT in our DFT code, on a perfect, fully ordered crystal, which may really be disordered, or stable only at another pressure or temperature. The main method, r²SCAN, relaxed it at 0 K within its space group, and searched its primitive cell for a lower electronic or magnetic state. Its Fermi surface is in r²SCAN, PBEsol, LAK (the meta-GGA of Lebeda, Aschebrock and Kümmel), HSE06 and r²SCAN with spin–orbit coupling, all from that structure and any moments, with no further search. Spin–orbit coupling is left out unless it's named. The interpolated bands were cut into sheets at a row of energies, for a thermal mean at 295 K, and Chambers's formula was summed over the electrons' semiclassical orbits on them, without magnetic breakdown. Except in any section on phonons, the scattering isn't calculated. Every state is assumed to have either the same mean free path λ or the same relaxation time, whose size then cancels from the weak-field Hall coefficient. In r²SCAN, PBEsol, LAK, HSE06 and r²SCAN with spin–orbit coupling the sheets are the program's coarser ones, since the run with the usual ones failed. The Hall tensors for assumed scattering in r²SCAN, PBEsol, LAK, HSE06 and r²SCAN with spin–orbit coupling, at 295 K, and any bands' parts of them, come instead from further runs, in which our own code summed the weak-field limit of Chambers's formula over the sheets' triangles, with no orbits. Those sheets were cut at the usual accuracy, though in r²SCAN, PBEsol, LAK, HSE06 and r²SCAN with spin–orbit coupling without the program's optional refinement.", "definitions": "The Hall tensor R is that of E = (R B) × J, and is negative for electrons. Its mean is a third of its trace. The Hall density is 1/|eR|, from that mean, and counts the carriers only for a single round pocket. ρλ is the resistivity times an equal path, and its mean is that of the mean conductivity. The Hall mobility is the size of the mean R over the mean resistivity, so in an anisotropic metal it mixes directions. It's left out where the anisotropy is extreme, or puts it above the mobility for every choice of axes. The ballistic conductance is per area of the named plane. x lies along a, y in the plane of a and b, and z at right angles to both.", "tests": "Our tests, as shares of a Hall tensor's largest component (or of 0.5e-10 m³/C, if that is more), for assumed scattering: in the main method, finer meshes and sheets moved about 4,000 metals' tensors at 0 K by a median 0.3%, about one in 100 by over 10%, and the worst by 56%. Our own sum over the triangles stands in for the orbits where the usual sheets failed, where ρλ differs over tenfold between directions, or where the tensors at 0 and 295 K lie very far apart. In PBEsol, VASP with BoltzTraP2 repeated 131 cells of up to 8 atoms within a median 2.5% for equal paths and 5% for equal times, though a tenth were over about 20% off, and the worst 73%. The finer settings moved the mean transverse magnetoresistance at 100 T nm by a median 0.3% of itself and up to 20%, where it's over 0.001%. HSE06's k-mesh is twice as coarse as the others', and neither it nor the phonons' meshes were tested.", "lab_check": "Our Hall coefficients missed their lab check, which was fixed beforehand for equal paths. In 15 nonmagnetic compounds at room temperature, two of them silicides and none an aluminide, the main method's differed from the measured ones by a median 59%, with one sign wrong, and 5 of 14 elements' signs were wrong too. For equal times the compounds' differed by 57%, with no sign wrong. With the phonons' own scattering they differed by 39%, with no sign wrong, in the 14 that gave a value. Most of the measurements are of films or were read off figures, and three doubtful ones were left out. Other studies of three of our worst misses, which we looked for only afterwards, differ from those used by up to tenfold and lie nearer to ours, so these figures may overstate our errors up to twofold.", "series": ["The In–Pt system: Hall coefficients"], "doubts": ["Some of these results are doubtful; see the notes after them."], "with_the_phonons'_scattering": "Its phonons weren't calculated, so its stability is unchecked too.", "Hall_coefficient_at_295_K_for_assumed_scattering_1e-10_m3_C": {"r²SCAN": {"equal_mean_free_paths": {"xx": 1.89, "xz": -1.39, "yy": -4.3, "zx": -0.857, "zz": 2.64, "mean": 0.078}, "equal_relaxation_times": {"xx": 3.54, "xz": -0.903, "yy": -1.77, "zx": -0.509, "zz": 3.2, "mean": 1.66}}, "PBEsol": {"equal_mean_free_paths": {"xx": 1.76, "xz": -1.33, "yy": -3.85, "zx": -0.84, "zz": 2.74, "mean": 0.218}, "equal_relaxation_times": {"xx": 3.56, "xz": -0.806, "yy": -1.54, "zx": -0.464, "zz": 3.31, "mean": 1.78}}, "LAK": {"equal_mean_free_paths": {"xx": 2.36, "xz": -1.4, "yy": -4.77, "zx": -0.819, "zz": 2.72, "mean": 0.104}, "equal_relaxation_times": {"xx": 3.75, "xz": -0.999, "yy": -2.0, "zx": -0.533, "zz": 3.14, "mean": 1.63}}, "HSE06": {"equal_mean_free_paths": {"xx": 1.64, "xz": -1.33, "yy": -4.5, "zx": -0.781, "zz": 2.42, "mean": -0.15}, "equal_relaxation_times": {"xx": 3.38, "xz": -0.966, "yy": -1.84, "zx": -0.531, "zz": 3.06, "mean": 1.53}}, "r²SCAN with spin–orbit coupling": {"equal_mean_free_paths": {"xx": 1.71, "xz": -1.17, "yy": -3.76, "zx": -0.655, "zz": 2.85, "mean": 0.265}, "equal_relaxation_times": {"xx": 3.77, "xz": -1.07, "yy": -1.33, "zx": -0.556, "zz": 3.82, "mean": 2.09}}}, "its_mean_for_equal_paths": {"sign": "The methods disagree on its sign.", "range_across_methods_1e-10_m3_C": 0.415, "as_percent_of_their_mean_size": 250.0, "equal_times_give_the_opposite_sign_in": ["HSE06"]}, "by_band_in_r²SCAN_for_equal_paths": {"about": "The bands near the Fermi level, upwards in energy, but for those with next to no part. Two that a screw axis sticks together on a face of the zone count as one.", "bands": [{"percent_of_the_conductivity": 11.0, "part_of_the_mean_Hall_coefficient_1e-10_m3_C": 1.75}, {"percent_of_the_conductivity": 36.5, "part_of_the_mean_Hall_coefficient_1e-10_m3_C": 0.725}, {"percent_of_the_conductivity": 23.0, "part_of_the_mean_Hall_coefficient_1e-10_m3_C": -0.248}, {"percent_of_the_conductivity": 23.6, "part_of_the_mean_Hall_coefficient_1e-10_m3_C": -0.12}, {"percent_of_the_conductivity": 5.9, "part_of_the_mean_Hall_coefficient_1e-10_m3_C": -2.03}]}, "magnetoresistance": {"about": "The rise of the resistivity in a field, in % and to no finer than 0.001, for equal paths. It depends only on the field times the path. A mean is over fields and currents along x, y and z. These values have no lab check.", "transverse_mean": {"r²SCAN": {"100 T nm": 2.3, "1000 T nm": 57.0}, "PBEsol": {"100 T nm": 2.3, "1000 T nm": 57.0}, "LAK": {"100 T nm": 2.4, "1000 T nm": 55.0}, "HSE06": {"100 T nm": 2.4, "1000 T nm": 57.0}, "r²SCAN with spin–orbit coupling": {"100 T nm": 1.8, "1000 T nm": 53.0}}, "longitudinal_mean": {"r²SCAN": {"100 T nm": 1.4, "1000 T nm": 30.0}, "PBEsol": {"100 T nm": 1.4, "1000 T nm": 30.0}, "LAK": {"100 T nm": 1.4, "1000 T nm": 29.0}, "HSE06": {"100 T nm": 1.4, "1000 T nm": 29.0}, "r²SCAN with spin–orbit coupling": {"100 T nm": 1.1, "1000 T nm": 28.0}}, "in_r²SCAN_at_100_T_nm": {"field along x": {"current along x": 1.4, "current along y": 0.78, "current along z": 4.2}, "field along y": {"current along x": 2.2, "current along y": 0.57, "current along z": 3.1}, "field along z": {"current along x": 2.9, "current along y": 0.84, "current along z": 2.4}}}, "Fermi_surface": {"r²SCAN": {"rho_lambda_1e-16_ohm_m2": {"xx": 16.5, "xz": -1.49, "yy": 10.3, "zx": -1.49, "zz": 28.1, "mean": 15.5}, "mean_speed_1e5_m_s": 7.84, "ballistic_conductance_1e15_S_m2": {"(001)": 0.339, "(100)": 0.447, "(010)": 0.609, "(110)": 0.601, "(101)": 0.362, "(011)": 0.551, "(111)": 0.52}}, "PBEsol": {"rho_lambda_1e-16_ohm_m2": {"xx": 16.9, "xz": -1.32, "yy": 10.3, "zx": -1.32, "zz": 28.3, "mean": 15.6}, "mean_speed_1e5_m_s": 7.35, "ballistic_conductance_1e15_S_m2": {"(001)": 0.337, "(100)": 0.439, "(010)": 0.611, "(110)": 0.602, "(101)": 0.357, "(011)": 0.552, "(111)": 0.519}}, "LAK": {"rho_lambda_1e-16_ohm_m2": {"xx": 16.6, "xz": -1.76, "yy": 10.5, "zx": -1.76, "zz": 29.4, "mean": 15.8}, "mean_speed_1e5_m_s": 8.08, "ballistic_conductance_1e15_S_m2": {"(001)": 0.327, "(100)": 0.443, "(010)": 0.598, "(110)": 0.592, "(101)": 0.354, "(011)": 0.542, "(111)": 0.511}}, "HSE06": {"rho_lambda_1e-16_ohm_m2": {"xx": 16.1, "xz": -0.933, "yy": 10.3, "zx": -0.933, "zz": 28.5, "mean": 15.4}, "mean_speed_1e5_m_s": 9.02, "ballistic_conductance_1e15_S_m2": {"(001)": 0.337, "(100)": 0.448, "(010)": 0.61, "(110)": 0.602, "(101)": 0.356, "(011)": 0.552, "(111)": 0.519}}, "r²SCAN with spin–orbit coupling": {"rho_lambda_1e-16_ohm_m2": {"xx": 18.5, "xz": -0.484, "yy": 10.4, "zx": -0.484, "zz": 33.8, "mean": 16.7}, "mean_speed_1e5_m_s": 7.22, "ballistic_conductance_1e15_S_m2": {"(001)": 0.294, "(100)": 0.397, "(010)": 0.596, "(110)": 0.579, "(101)": 0.309, "(011)": 0.529, "(111)": 0.488}}}, "at_0_K": {"Hall_coefficient_1e-10_m3_C": {"r²SCAN": {"equal_mean_free_paths": {"xx": 1.77, "xz": -1.51, "yy": -4.32, "zx": -0.946, "zz": 2.72, "mean": 0.057}, "equal_relaxation_times": {"xx": 3.54, "xz": -0.913, "yy": -1.74, "zx": -0.512, "zz": 3.22, "mean": 1.68}}}, "largest_change_of_a_component_with_finer_meshes_and_sheets_in_r²SCAN": {"equal_mean_free_paths": {"1e-10_m3_C": 0.006, "percent_of_the_largest_component": 0.1}, "equal_relaxation_times": {"1e-10_m3_C": 0.004, "percent_of_the_largest_component": 0.1}}}, "copper_calculated_likewise": {"Hall_coefficient_at_295_K_1e-10_m3_C": {"with_the_phonons'_scattering": {"r²SCAN": -0.399, "PBEsol": -0.389, "RPBE": -0.477}, "equal_mean_free_paths": {"r²SCAN": -0.357, "PBEsol": -0.358, "LAK": -0.35, "HSE06": -0.375}, "equal_relaxation_times": {"r²SCAN": -0.452, "PBEsol": -0.453, "LAK": -0.444, "HSE06": -0.472}}, "transverse_magnetoresistance_at_100_T_nm_percent": {"r²SCAN": 0.027, "PBEsol": 0.027, "LAK": 0.027, "HSE06": 0.028}}, "structure_in_r²SCAN": {"conventional_cell": {"lengths_A": [13.2501, 4.4369, 7.6706], "angles_deg": [90.0, 123.22, 90.0]}, "primitive_vectors_A": [[6.625, -2.2184, 0.0], [6.625, 2.2184, 0.0], [-4.2022, 0.0, 6.4172]], "fractional_sites": [["Pt", 0.0, 0.0, 0.0], ["Pt", 0.1088, 0.1088, 0.4413], ["Pt", 0.8912, 0.8912, 0.5587], ["Pt", 0.2599, 0.2599, 0.2611], ["Pt", 0.7401, 0.7401, 0.7389], ["In", 0.5, 0.5, 0.5], ["In", 0.1483, 0.1483, 0.8439], ["In", 0.8517, 0.8517, 0.1561], ["In", 0.3712, 0.3712, 0.7572], ["In", 0.6288, 0.6288, 0.2428]]}, "notes_on_the_results": {"doubts": ["In r²SCAN its bands' parts of the mean Hall coefficient for equal paths nearly cancel, so unequal scattering could change even its sign.", "In r²SCAN its ρλ differs 2.7-fold between directions, so a polycrystal's Hall coefficient can lie far from this mean."]}, "run_times": ["relaxation of the crystal in our DFT code, with no result as it ran out of memory: 2,212 s on 32 vCPUs (Intel Xeon).", "r²SCAN relaxation of the crystal, with a search for lower electronic states, in our DFT code (10 atoms): 62 s on one H100.", "r²SCAN Fermi sheets at 295 K, with their orbits in a magnetic field, in our DFT code, in which at least one calculation stopped for want of memory: 120 s on 16 vCPUs (AMD EPYC 9R45).", "r²SCAN Fermi sheets at 295 K, with their orbits in a magnetic field, in our DFT code (10 atoms): 89 s on 16 vCPUs (AMD EPYC).", "r²SCAN Fermi sheets at 0 K, with their orbits in a magnetic field, in our DFT code, 2 runs (10 atoms): 53 to 381 s each on 16 vCPUs (AMD EPYC 9755, AMD EPYC 9R45).", "PBEsol Fermi sheets at 295 K, with their orbits in a magnetic field, in our DFT code, in which at least one calculation stopped for want of memory: 303 s on 16 vCPUs (AMD EPYC 9755).", "PBEsol Fermi sheets at 295 K, with their orbits in a magnetic field, in our DFT code (10 atoms): 78 s on 16 vCPUs (Intel Xeon).", "LAK Fermi sheets at 295 K, with their orbits in a magnetic field, in our DFT code, in which at least one calculation stopped for want of memory: 210 s on 16 vCPUs (AMD EPYC).", "LAK Fermi sheets at 295 K, with their orbits in a magnetic field, in our DFT code (10 atoms): 90 s on 16 vCPUs (AMD EPYC).", "HSE06 Fermi sheets at 295 K, with their orbits in a magnetic field, in our DFT code, in which at least one calculation stopped for want of memory: 657 s on 16 vCPUs (Intel Xeon).", "HSE06 Fermi sheets at 295 K, with their orbits in a magnetic field, in our DFT code (10 atoms): 162 s on 16 vCPUs (AMD EPYC 9755).", "r²SCAN with spin–orbit coupling Fermi sheets at 295 K, with their orbits in a magnetic field, in our DFT code, in which at least one calculation stopped for want of memory: 694 s on 16 vCPUs (AMD EPYC 9755).", "r²SCAN with spin–orbit coupling Fermi sheets at 295 K, with their orbits in a magnetic field, in our DFT code (10 atoms): 269 s on 16 vCPUs (AMD EPYC).", "r²SCAN Fermi sheets at 295 K, for the sum over their triangles, in our DFT code (10 atoms): 76 s on 16 vCPUs (AMD EPYC).", "PBEsol Fermi sheets at 295 K, for the sum over their triangles, in our DFT code (10 atoms): 72 s on 16 vCPUs (Intel Xeon).", "LAK Fermi sheets at 295 K, for the sum over their triangles, in our DFT code (10 atoms): 82 s on 16 vCPUs (AMD EPYC).", "HSE06 Fermi sheets at 295 K, for the sum over their triangles, in our DFT code (10 atoms): 420 s on 16 vCPUs (Intel Xeon).", "r²SCAN with spin–orbit coupling Fermi sheets at 295 K, for the sum over their triangles, in our DFT code (10 atoms): 492 s on 16 vCPUs (Intel Xeon)."]}